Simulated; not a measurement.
{"formula": "EuCm3(PO4)4", "space_group": "Cm", "property": "relaxed structure and formation energy", "method": {"name": "r²SCAN", "program": "dft", "known_error": "On compounds of Pa to Cm in our tests, with or without rVV10, it missed over 50 measured formation enthalpies by 0.07 to 0.08 eV per atom and 147 volumes by 2.2% on average."}, "notes": ["DFT took every step of the relaxation. No distortion of lower symmetry was looked for, except any that an order of spins or orbitals brings, so the crystal may be unstable against one.", "The hull is built from a list of measured and predicted phases of these elements, in the same method. Most of those were relaxed by a learned potential and then loosely by DFT, which in a few left the potential's cell as it was.", "In our tests the cohesive energies of Th to Cm missed by up to 1 eV per atom.", "The density takes Cm's mass number as 247.", "A label such as Cm1 counts that element's sites, in the structure's order.", "Our list of phases has no other structure of this formula, so none was compared.", "Nearly all the compounds of Cm from which the hull is built are copies of like elements' compounds, so a missing competing phase is likelier than usual.", "r²SCAN puts Eu's filled 4f levels too high, which narrows the gap of a compound of divalent Eu or closes it, and its volume can be 5% too small. It also binds trivalent Eu too weakly, by about 0.6 eV for each Eu atom beyond its usual error, in our test against measurement.", "Curium has no stable isotope, so this crystal is radioactive.", "Beside the open 4f shell of trivalent Ce, Eu or Yb, the gap in r²SCAN usually opens at the 4f levels, and was 4 to 8 times too narrow in our tests on five oxides.", "r²SCAN can choose the wrong magnetic order, or give one to a crystal that really has none."], "caution": "Some of these results are doubtful; see the notes after them.", "structure": {"cell": {"a": 9.389, "b": 7.06, "c": 9.39, "beta": 97.51}, "sites": [["Eu", "2a", -0.0002, 0, -0.0003], ["Cm", "2a", 0.1253, 0, 0.6247], ["Cm", "2a", 0.4999, 0, 0.4994], ["Cm", "2a", 0.625, 0, 0.1236], ["P", "2a", 0.2493, 0, 0.2483], ["P", "2a", 0.3741, 0, 0.8754], ["P", "2a", 0.751, 0, 0.7503], ["P", "2a", 0.875, 0, 0.3739], ["O", "2a", 0.2112, 0, 0.884], ["O", "2a", 0.24, 0, 0.4113], ["O", "2a", 0.3841, 0, 0.7124], ["O", "2a", 0.4123, 0, 0.2397], ["O", "2a", 0.712, 0, 0.3826], ["O", "2a", 0.741, 0, 0.9127], ["O", "2a", 0.8851, 0, 0.2113], ["O", "2a", 0.9144, 0, 0.7428], ["O", "4b", 0.1746, 0.3281, 0.6727], ["O", "4b", 0.1724, 0.1719, 0.1715], ["O", "4b", 0.4514, 0.328, 0.4514], ["O", "4b", 0.4511, 0.1724, 0.952]], "relaxed_in": "r²SCAN", "before_relaxation": {"source": "a guess, made by putting other elements into another crystal's structure, with its cell estimated from like compounds, by learned potentials and a fit to DFT's volumes", "space_group": "Cm", "cell": {"a": 9.486, "b": 7.154, "c": 9.487, "beta": 97.91}, "sites": [["Eu", "2a", 0, 0, 0], ["Cm", "2a", 0.1248, 0, 0.6247], ["Cm", "2a", 0.5001, 0, 0.4992], ["Cm", "2a", 0.6255, 0, 0.1242], ["P", "2a", 0.2505, 0, 0.2498], ["P", "2a", 0.3754, 0, 0.8727], ["P", "2a", 0.7494, 0, 0.749], ["P", "2a", 0.8745, 0, 0.376], ["O", "2a", 0.2112, 0, 0.8815], ["O", "2a", 0.2415, 0, 0.4144], ["O", "2a", 0.3837, 0, 0.7087], ["O", "2a", 0.4153, 0, 0.2414], ["O", "2a", 0.7102, 0, 0.3843], ["O", "2a", 0.7405, 0, 0.9133], ["O", "2a", 0.8828, 0, 0.2112], ["O", "2a", 0.9134, 0, 0.7393], ["O", "4b", 0.171, 0.327, 0.6714], ["O", "4b", 0.1735, 0.1736, 0.1724], ["O", "4b", 0.4534, 0.3268, 0.4537], ["O", "4b", 0.4535, 0.1727, 0.9518]]}}, "values": {"formation_energy_eV_per_atom": -3.102, "energy_above_hull_meV_per_atom": 9, "cohesive_energy_eV_per_atom": 6.12, "band_gap_eV": 0.32, "density_g_per_cm3": 6.85, "volume_Å3_per_atom": 12.86, "magnetic_order": "ferrimagnetic", "kind_of_order_is_decided_in_this_method": false, "net_moment_μB_per_formula_unit": 13.0, "dimensions_of_bonding": 3, "is_polar": true, "nearest_neighbours_Å": {"P–O": 1.54, "Cm–O": 2.38, "Eu–O": 2.38}, "neighbours": {"Eu": "8 O at 2.38 to 2.46 Å [distorted EuO₈ triangular dodecahedron]", "Cm1, Cm2 and Cm3": "8 O at 2.38 to 2.47 Å [distorted CmO₈ triangular dodecahedron]", "P1, P2, P3 and P4": "4 O at 1.54 Å", "O1, O6, O7, O8, O10 and O12": "1 P at 1.54 Å, 1 Eu at 2.38 to 2.46 Å and 1 Cm at 2.38 to 2.47 Å", "O2, O3, O4, O5, O9 and O11": "1 P at 1.54 Å and 2 Cm at 2.39 to 2.47 Å"}, "shortest_distances_of_other_pairs_Å": {"Eu–Cm": 3.85, "Cm–Cm": 3.85}, "lowest_mixture_of_other_formulas": [{"formula": "CmPO4", "space_group": "P2_1/c", "share_of_atoms": 0.75, "formation_energy_eV_per_atom": -3.157, "structure_is_by_analogy": true}, {"formula": "EuPO4", "space_group": "P2_1/c", "share_of_atoms": 0.25, "formation_energy_eV_per_atom": -2.972, "structure_is_from": "the Materials Project"}], "energy_above_that_mixture_meV_per_atom": 9}, "notes_on_the_results": {"notes": ["Through its 8 O, Eu shares edges with 4 Cm and 2 P, and corners with 4 P. Through its 8 O, Cm1 shares edges with 1 Eu, 3 Cm and 2 P, and corners with 4 P. Through its 8 O, Cm2 shares edges with 4 Cm and 2 P, and corners with 4 P. Through its 8 O, Cm3 shares edges with 3 Eu, 1 Cm and 2 P, and corners with 4 P. Through their 4 O, P1 and P3 each share edges with 1 Eu and 1 Cm, and corners with 4 Cm. Through its 4 O, P2 shares edges with 2 Cm, and corners with 3 Eu and 1 Cm. Through its 4 O, P4 shares edges with 2 Cm, and corners with 1 Eu and 3 Cm.", "The formation energy is relative to distorted bcc Eu (antiferromagnetic in r²SCAN), antiferromagnetic distorted double hcp Cm, black P (measured enthalpies usually start from red P or else from white P, which lies higher) and O₂ molecules.", "The relaxed crystal is itself among the listed phases, one built by analogy with a form of Gd₃TbP₄O₁₆.", "Its Eu has a moment of about 6 μB, which marks it as trivalent, or nearly so. The real trivalent ion has no moment in its ground state, since its orbital moment, which is left out here, cancels its spin. r²SCAN also puts its one empty majority-spin 4f level at or just above the Fermi level, which closes any real gap or makes it far too narrow.", "The magnetic order is undecided, since the lowest states are too close to rank with confidence.", "Whether the band gap is direct is left open, since the calculated cell is nearly 2 copies of a smaller one, whose bands it folds together.", "Its bands and formation energy have no values with spin–orbit coupling, since the further runs for that didn't find the crystal's gap again, even without the coupling. In r²SCAN their gaps are 0.09 eV with it and 0.09 eV without it, on their own k-mesh."]}, "run_times": {"relaxation_and_ground_state": ["r²SCAN single point (24 atoms, 30 k-points, spin-polarised): 11 min on 4 vCPUs (Intel Xeon).", "r²SCAN single point, 44 runs (spin-polarised): from 69 s (24 atoms, 100 k-points, light settings) to 20 min (24 atoms, 288 k-points) on 16 vCPUs, summing to 2.7 h.", "r²SCAN relaxation, 5 runs (spin-polarised): from 5.6 min (24 atoms, 63 k-points, 6 steps) to 21 min (24 atoms, 324 k-points, 6 steps) on 16 vCPUs, summing to 50 min.", "r²SCAN relaxation (24 atoms, 128 k-points, spin-polarised, 7 steps): 17 min on 32 vCPUs (Intel Xeon).", "r²SCAN single point with band energies, 3 runs (24 atoms, spin-polarised): from 60 s (48 k-points, bands at 20 k-points) to 4.2 min (128 k-points, bands at 133 k-points) on 16 vCPUs, summing to 9.4 min.", "r²SCAN+SOC single point with band energies, 2 runs (24 atoms, 48 k-points): 11 min (bands at 20 k-points) and 26 min (with a search for the band edges over many further k-points) on 16 vCPUs (AMD EPYC).", "Together these used 79 vCPU-hours."]}}